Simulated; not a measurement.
{"formula": "PuBrF", "space_group": "P4/nmm", "property": "magnetic ground state among collinear orders", "method": {"name": "r²SCAN", "program": "dft", "known_error": "On compounds of Ce, Yb and the actinides in our tests, it told rightly whether a magnet has a net moment or is an antiferromagnet in 29 of 41, and gave moments to 30 of 43 that have no magnetic order."}, "notes": ["The moments are spins alone, and a site's is that within a sphere whose radius is about 0.4 of its atom's shortest bond.", "The values with spin–orbit coupling rest on a further run, with no atom moved and the spins started along c. All the others leave it out. A small change in an actinide's spin doesn't show that the coupling matters little.", "A partly filled 5f shell has several states in r²SCAN, and a calculation can end in one that is up to 0.1 eV per atom above the lowest, with another gap and another ranking of the magnetic orders. In our tests, r²SCAN's volumes for metals with moments on plutonium ran from 6% too small to 10% too large.", "The moments on plutonium are the spins alone, without the orbital moment, which opposes the spin and is usually as large or larger. The real moments on plutonium, and their order, may be quite different, and in many such metals they vanish. With five 5f electrons plutonium's real moment is about 1 μB at most, and with six it is zero, so a larger spin here doesn't mean a larger real moment.", "DFT can miss strong correlation in the 5f bands of plutonium, so the real states at the Fermi level may be quite different.", "Without a U, r²SCAN can turn an insulating oxide or halide with moments into a metal.", "r²SCAN can give a metal moments that are too large, or that the real one lacks, and can choose the wrong order."], "caution": "Some of these results are doubtful; see the notes after them.", "structure": {"origin_choice": 2, "cell": {"a": 4.17, "c": 7.323}, "sites": [["Pu", "2c", 0.25, 0.25, 0.2017], ["Br", "2c", 0.25, 0.25, 0.6477], ["F", "2a", 0.75, 0.25, 0]], "relaxed_in": "r²SCAN", "starting_structure": "a calculated one from the Alexandria database"}, "values": {"magnetic_order": "antiferromagnetic", "kind_of_order_is_decided_in_this_method": false, "net_moment_μB_per_formula_unit": 0.0, "site_moments_μB": {"Pu": [5.21, -5.21]}, "with_spin_orbit": {"sizes_of_spin_moments_μB": {"Pu": 5.03}}, "without_it_on_the_same_k_points": {"sizes_of_spin_moments_μB": {"Pu": 5.21}}, "list_of_orders": [{"order": "the ground state's order (spins opposed in half of the Pu–Pu pairs at 4.17 Å, none at 5.27 Å and none at 5.90 Å)", "energy_meV_per_magnetic_atom": -1.3}, {"order": "parallel spins", "energy_meV_per_magnetic_atom": 0}, {"order": "spins opposed in half of the Pu–Pu pairs at 4.17 Å, all at 5.27 Å and none at 5.90 Å", "energy_meV_per_magnetic_atom": 0.5}, {"order": "spins opposed in none of the Pu–Pu pairs at 4.17 Å, all at 5.27 Å and none at 5.90 Å", "energy_meV_per_magnetic_atom": 6.3}]}, "ground_state": {"method": "r²SCAN", "program": "dft", "energy_above_hull_meV_per_atom": 5}, "notes_on_the_results": {"notes": ["By their coarse meshes of k-points, the list's energies can be several meV off.", "One compound that might be among its lowest competing phases, Pu₃Br₇ (from Alexandria, space group P6_3mc, with 20 atoms in its primitive cell), went uncalculated, so the energy above the hull may be too low.", "The magnetic order is undecided, since the lowest states are too close to rank with confidence. One of them has a net moment of 6.0 μB per formula unit, and the values are for another. Spins are opposed in half of the Pu–Pu pairs at 4.17 Å and in none at 5.27 Å. The spins form (001) layers 3.0 to 4.4 Å apart, two up and two down.", "This is the lowest state found from 14 collinear starts. The list's distances and energies, per Pu, are from rougher runs with fewer k-points, on the structure relaxed from parallel spins. With the full k-points, and relaxed only where that promised a gain, this state lies 1.0 meV per Pu below parallel spins. Relaxing this order promised next to no gain, so its structure is the one to which the parallel start relaxed. The list leaves out further states, from +15.8 up.", "Spin–orbit coupling takes the ground state's density of states at the Fermi level from 0.69 to 0.00 per eV per atom. So large a change may come from a sharp peak, and is then unreliable."]}}